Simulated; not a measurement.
{"formula": "AlCl3", "space_group": "C2/m", "property": "relaxed structure and ground state", "method": {"name": "r²SCAN", "program": "dft", "in_general": "The crystal is relaxed with density functional theory in a plane-wave PAW code, using r²SCAN, a meta-GGA functional, with spin. DFT starts from a learned potential's guess (PET-MAD or PET-OMat) where that lies near the starting structure, and from the starting structure too where the guess goes far. A few collinear magnetic orders are tried wherever a moment survives, and the relaxation keeps the starting symmetry unless such an order lowers it. All this is at 0 K, for perfectly ordered crystals, without zero-point energy, spin–orbit coupling, a Hubbard U or long-range dispersion forces."}, "values": {"volume_Å3_per_atom": 23.37, "density_g_per_cm3": 2.37, "formation_energy_eV_per_atom": -1.782, "cohesive_energy_eV_per_atom": 3.65, "band_gap_eV": 5.97, "least_direct_gap_eV": 6.02, "magnetic_order": "none"}, "structure": {"cell": {"a": 5.964, "b": 10.325, "c": 6.371, "beta": 107.58}, "sites": [["Al", "4g", 0, 0.1666, 0], ["Cl", "4i", 0.2101, 0, 0.219], ["Cl", "8j", 0.2498, 0.1799, 0.7819]], "relaxed_in": "r²SCAN", "starting_structure": "a measured one from the Crystallography Open Database", "before_relaxation": {"space_group": "C2/m", "cell": {"a": 5.914, "b": 10.234, "c": 6.148, "beta": 108.25}, "sites": [["Al", "4g", 0, 0.1662, 0], ["Cl", "4i", 0.2147, 0, 0.2263], ["Cl", "8j", 0.2482, 0.1787, 0.7752]]}}, "measured": ["Measured at an unlisted temperature: a = 5.914 Å, b = 10.234 Å, c = 6.148 Å and β = 108.25° (Zhurnal Neorganicheskoi Khimii 37, 266, 1992; COD 1535669). The relaxed volume is 5.8% larger. In the measured cell, the relaxed fractional coordinates put every atom within 0.05 Å of its measured place."], "notes_on_the_results": {"notes": ["Relaxed AlCl₃: space group C2/m, 8 atoms in the primitive cell, 23.37 Å³ per atom, 2.37 g/cm³", "Neighbours: Al has 6 Cl at 2.33 Å [AlCl₆ octahedron, angles 85 to 94°]. Cl1 has 2 Al at 2.33 Å (95° apart). Cl2 has 2 Al at 2.33 Å (95° apart). The shortest Al–Al distance is 3.44 Å.", "The strongest bonds, judged by their lengths, form layers, and the shortest contact between those is Cl–Cl at 3.87 Å.", "Formation energy: −1.782 eV per atom, from fcc Al (space group Fm-3m) and Cl₂ molecules.", "Cohesive energy: 3.65 eV per atom, from free atoms. The elements' own are Al 3.59, Cl 1.30. The calculated values leave out spin–orbit coupling.", "Magnetism: no moments survive from a start with parallel spins.", "Band gap (r²SCAN): 5.97 eV, indirect, from the zone-boundary point k = (0, 1, 0) to the zone-boundary point k = (0.5, 0.5, −0.5). The least direct gap is 6.02 eV, at the zone-boundary point k = (0, 1, 0). Here k is in the reciprocal axes of the conventional cell."]}, "run_times": {"this_calculation": ["r²SCAN single point (8 atoms, 60 k-points, spin-polarised): 5 s on 4 vCPUs (AMD EPYC).", "r²SCAN relaxation (8 atoms, 60 k-points, 8 steps): 8 s on 4 vCPUs (AMD EPYC).", "r²SCAN relaxation (8 atoms, 192 k-points, 2 steps): 7 s on 16 vCPUs (AMD EPYC).", "r²SCAN single point with band energies, 3 runs (8 atoms, 60 k-points): from 4 s (bands at 41 k-points) to 7 s (bands at 118 k-points) on 4 vCPUs (AMD EPYC), summing to 15 s.", "Together these used 3.7 vCPU-minutes."]}}